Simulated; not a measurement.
{"formula": "Li5ReO6", "space_group": "C2/m", "property": "relaxed structure and formation energy", "method": {"name": "r²SCAN", "program": "dft", "known_error": "On oxides and halides in our tests, it missed measured formation enthalpies by 0.07 eV per atom and volumes by 1% on average. Its competing phases and elements may have used any of our builds. Put on one zero, their energies agreed within 0.13 meV per atom in nine of ten, but about one magnetic run in fifty ended in another state."}, "notes": ["A learned potential took the relaxation's first steps, and DFT finished it. No distortion of lower symmetry was looked for, except any that an order of spins or orbitals brings, so the crystal may be unstable against one.", "The values with spin–orbit coupling rest on a further run, with no atom moved. All the others leave it out.", "The hull is built from a list of measured and predicted phases of these elements, in the same method. Most of those were relaxed by a learned potential and then loosely by DFT, which in a few left the potential's cell as it was.", "In our tests the cohesive energies of 22 transition metals missed by 0.4 eV per atom on average, and a compound carries its elements' errors in proportion.", "A label such as Li1 counts that element's sites, in the structure's order.", "The formation energy is relative to bcc Li, hcp Re and O₂ molecules.", "The gap in r²SCAN is typically 20 to 30% too narrow, by our tests."], "caution": "Some of these results are doubtful; see the notes after them.", "structure": {"cell": {"a": 5.029, "b": 8.676, "c": 4.997, "beta": 110.03}, "sites": [["Li", "2a", 0, 0, 0], ["Li", "4g", 0, 0.3233, 0], ["Li", "4h", 0, 0.1663, 0.5], ["Re", "2d", 0, 0.5, 0.5], ["O", "4i", 0.2717, 0, 0.7266], ["O", "8j", 0.2304, 0.3468, 0.734]], "relaxed_in": "r²SCAN", "before_relaxation": {"source": "a measured one from the Crystallography Open Database", "space_group": "C2/m", "cell": {"a": 5.068, "b": 8.732, "c": 5.029, "beta": 110.24}, "sites": [["Li", "2a", 0, 0, 0], ["Li", "4g", 0, 0.3238, 0], ["Li", "4h", 0, 0.1686, 0.5], ["Re", "2d", 0, 0.5, 0.5], ["O", "4i", 0.2756, 0, 0.7277], ["O", "8j", 0.2294, 0.3478, 0.7361]]}}, "values": {"formation_energy_eV_per_atom": -2.145, "energy_above_hull_meV_per_atom": 0, "cohesive_energy_eV_per_atom": 4.85, "band_gap_eV": 2.64, "gap_is_direct": false, "least_direct_gap_eV": 2.74, "density_g_per_cm3": 5.14, "volume_Å3_per_atom": 8.54, "magnetic_order": "none", "formation_energy_with_spin_orbit_eV_per_atom": -2.139, "band_gap_with_spin_orbit_eV": 2.56, "least_direct_gap_with_spin_orbit_eV": 2.65, "dimensions_of_bonding": 3, "is_polar": false, "nearest_neighbours_Å": {"Re–O": 1.87, "Li–O": 2.03}, "neighbours": {"Li1": "6 O (4 at 2.03 and 2 at 2.24 Å) [LiO₆ octahedron, uneven bonds, angles 82 to 98°]", "Li2": "6 O (2 at 2.05, 2 at 2.11 and 2 at 2.13 Å) [LiO₆ octahedron, angles 79 to 95°]", "Li3": "6 O (2 at 2.04, 2 at 2.06 and 2 at 2.07 Å) [LiO₆ octahedron, angles 80 to 95°]", "Re": "6 O (2 at 1.87 and 4 at 1.88 Å) [ReO₆ octahedron]", "O1": "1 Re at 1.87 Å and 5 Li (2 at 2.04, 2 at 2.11 and 1 at 2.24 Å)", "O2": "1 Re at 1.88 Å and 5 Li at 2.03 to 2.13 Å"}, "shortest_distances_of_other_pairs_Å": {"Li–Li": 2.81, "Li–Re": 2.87}, "lowest_mixture_of_other_formulas": [{"formula": "Li3ReO5", "space_group": "P3_121", "share_of_atoms": 0.75, "formation_energy_eV_per_atom": -2.045, "structure_is_by_analogy": true}, {"formula": "Li2O", "space_group": "Fm-3m", "share_of_atoms": 0.25, "formation_energy_eV_per_atom": -1.982, "structure_is_from": "the Materials Project"}], "energy_above_that_mixture_meV_per_atom": -115}, "measured": ["Measured at an unlisted temperature: a = 5.068 Å, b = 8.732 Å, c = 5.029 Å and β = 110.24° (Betz and Hoppe, Zeitschrift für anorganische und allgemeine Chemie 512, 19, 1984; COD 1535231). The relaxed volume is 1.9% smaller. In the measured cell, the relaxed fractional coordinates put every atom within 0.02 Å of its measured place.", "Measured: volume 8.70 Å³/atom (diffraction)."], "notes_on_the_results": {"notes": ["Through their 6 O, Li1 and Li2 each share edges with 10 Li and 2 Re, and corners with 4 Li (Li–O–Li 169 to 171°) and 2 Re. Through its 6 O, Li3 shares edges with 9 Li and 3 Re, and corners with 6 Li (Li–O–Li 169 to 171°). Through its 6 O, Re shares edges with 12 Li, and corners with 6 Li.", "Another structure of this formula, one from the Materials Project in space group P3_112, is level with the crystal, and has nearly the same volume.", "The relaxed crystal is itself among the listed phases, one from the Materials Project, and the Materials Project or the COD lists a sample in its space group.", "No moments survive from a start with parallel spins.", "The band gap is indirect, from the zone-boundary point k = (0, 1, 0) to the zone-boundary point k = (0.5, 0.5, −0.5). The least direct gap lies at the zone-boundary point k = (0, 1, 0). Here k is in the reciprocal axes of the conventional cell."]}, "run_times": {"relaxation_and_ground_state": ["r²SCAN single point, 3 runs (12 atoms): from 5 s (4×4×4 k-mesh) to 17 s (448 k-points) on 4 vCPUs (AMD EPYC), summing to 31 s.", "r²SCAN relaxation (12 atoms, 100 k-points, 5 steps): 9 s on 4 vCPUs (AMD EPYC).", "r²SCAN single point with band energies (12 atoms, 100 k-points, bands at 186 k-points): 7 s on 16 vCPUs (AMD EPYC).", "r²SCAN single point with band energies, 2 runs (12 atoms, 100 k-points): 6 s (bands at 34 k-points) and 7 s (bands at 58 k-points) on 4 vCPUs (AMD EPYC).", "r²SCAN+SOC single point with band energies (12 atoms, 4×4×4 k-mesh, bands at 11 k-points): 5 s on 16 vCPUs (AMD EPYC).", "Together these used 6.7 vCPU-minutes."]}}